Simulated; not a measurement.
{"film": "CuAl2", "face": "θ-CuAl₂(001)", "precursor": "[Cu(iPr-amd)]2", "co_reactants": ["Al(CH3)2Cl", "H2"], "abbreviations": {"HiPr-amd": "N,N'-diisopropylacetamidine, C8H18N2", "iPr-amd": "N,N'-diisopropylacetamidinate, C8H17N2"}, "about": "A calculated cycle of thermal atomic layer deposition (ALD), in growth on one face of the film itself, so it says nothing of nucleation on another material. Its values are calculated, and use a measurement only where they say so. The precursor and the process may never have been tried, and volatility wasn't calculated. * marks an adsorbed species, (g) a gas and (s) a solid. Formulas show which atoms are joined, and no multiple bonds.", "caveat": "In rev-vdW-DF2's tests of this slab with Cl, CO and an adatom, a finer k-mesh than the energies' moved an energy of adsorption by up to 0.07 eV (5.8%), a wider cell (where the site was the same) by 0.02 eV (1.8%), and more held layers by 0.10 eV (8.0%), where the percentages are of those energies' mean size. The film is taken to be this form of the crystal, though it may grow in another, or be amorphous.", "series": ["Thermal ALD on θ-CuAl₂(001) with Al(CH3)2Cl and then H2, in which the metal's precursor changes", "Thermal ALD on θ-CuAl₂(001) from [Cu(iPr-amd)]2, in which the co-reactant changes", "Thermal ALD from [Cu(iPr-amd)]2 and Al(CH3)2Cl and then H2, in which the film or its face changes"], "conditions": "[Cu(iPr-amd)]2 at 10 Pa for 2 s, then Al(CH3)2Cl at 100 Pa for 10 s, then H2 at 100 Pa for 10 s, each followed by 5 s in vacuum. Single Cu(iPr-amd) units are in equilibrium with larger molecules, which are taken to land as such units with no barrier. Single Al(CH3)2Cl units are in equilibrium with larger molecules, which are taken to land as such units with no barrier.", "method": {"slab": "The slab was cut from the crystal at rev-vdW-DF2's lattice (a = 6.044, c = 4.870 Å), and is 7.1 Å thick, with its lowest 55% of atoms held and Al outermost. In rev-vdW-DF2 it had the lowest surface energy of 29 endings of 9 low-index faces that aren't polar, each in its smallest cell, at chemical potentials midway between those of the film's equilibria with its two neighbouring solids.", "dft": "Plane-wave PAW DFT in our DFT code. Each adsorbed fragment and each step was calculated alone on a slab about 11 to 14 Å wide. Learned potentials proposed poses and paths, and rev-vdW-DF2 gave the structures and the adsorbates' harmonic vibrations. r²SCAN+rVV10, optB88-vdW and RPBE are single points on those. optB88-vdW is close kin to rev-vdW-DF2, so their agreement shows little. RPBE has no dispersion, and can leave a molecule unbound on those structures, which acts as a false barrier to its landing, so its kinetics means little for bulky precursors.", "network": "The steps were listed by rule: the loss of each ligand, the scissions of small fragments, chosen transfers of H and of ligands, and the ways to volatile products. A step outside that list may be faster. A metal complex or silane that any of our cycles doses is taken only in the pose in which it lands, even where a step makes it on the face. Some have a form that is lower by 0.2 to about 2 eV, so such a step can be far too slow. A larger ligand breaks down only by the one or two routes that a rough search with the learned potential PET-MAD found easiest, and takes H in one order. That choice matters: for one Ru precursor, adding other cycles' carbon fragments cut the growth 7 to 600 times, and the precursor's own deposition thousands of times. The co-reactant by itself runs on all this cycle's steps, which depend on the precursor's ligands, so its own deposit, and whether growth counts as self-limited, can differ greatly between cycles on one face.", "rates": "Harmonic transition-state theory, on the adsorbates' own modes less a saddle's lowest, with those under 50 cm⁻¹ raised to that, and ideal gases with their full entropy. There's no tunnelling, and equivalent paths count once. Diffusion and a molecule's landing in its adsorbed state are assumed to have no barrier. An atom joins or leaves a solid, with no barrier, as a bare adatom. On a flat face a lone one usually lies well above the solid, so the last ligand may leave more easily at a real step or island. A metal atom can also do so with one of the face's O, as at a kink, and in a further run with one halogen. Either can give etching, which may or may not be real. Where DFT's layers of a compound film's own elements, or of Al or Zn, gather into islands, atoms also pass straight between those and the solids, which can speed etching as well as growth, though a step's values are a lone adatom's. Other atoms first have to leave theirs.", "simulation": "Our own mean-field rate equations, with 15 sites a nm² and nothing fitted to measurements, ran from the clean face for up to 100 cycles. Residues can go on building up for thousands, so even a growth that isn't marked as still changing may later fall, or stop. By-products never return, one with a metal, Si or B but no C or H leaves no faster than its vapour pressure in that functional allows (where it isn't also a reactant, and the calculated solids and 100 Pa of O2 can make it up; RPBE's is often many powers of ten above the others', and can give false etching), and the face keeps its structure. In a cycle, residues stay on top and block the face, and a solid that their chemical potentials favour is only noted. The precursor was also run by itself, on the steps that all its cycles on this face share, and once more with its metal's carbides, nitrides, oxides and phosphides free to grow and one atomic layer of the film within reach. Any carbon of its own can also become graphite, with no barrier, in a third such run, and in no other. In those three its own O, and its N except on a nitride, are crowded as its other fragments are. No other solid has a surface of its own, so the model can miss the growth of an oxide that ends a real window. The cycles ended sooner only where they repeated exactly, or were very slow to integrate. Any others are marked as still changing if their deposit varied by over 5% plus 0.005 atoms a nm² in the last 30, unless they swing. A swing's mean can depend on the time steps. The metal and each calculated compound of the film's two elements can grow, with no barrier to nucleation or to mixing, though a bare metal atom reaches a compound only through its pure solid, and one atomic layer of the earlier film can react in each cycle, or in the whole of a reactant's run by itself. Many windows rest on that depth. Bare foreign adatoms that are under 1e-20 a site name no solid, unless the face also holds islands of them, or bare carbon chains.", "crowding": "A fragment's binding weakens as in DFT's layers of it, or of one with the same two or more atoms other than H, and steeply beyond the densest, which a small cell can make too sharp for a large ligand. Any other, and NH3, is raised by the layer's spreading pressure times its van der Waals footprint, and if it's volatile by at most its binding. Any attraction in DFT's layers is left out, unless single atoms gather into islands. A gas with a calculated vapour pressure counts as volatile above 1e-4 Pa, a sharp switch that can itself start or stop the growth. Only this cycle's own layers lend their curves, so another cycle on this face may crowd the same fragment differently. A molecule that may lie on top of the layer takes almost no room, so one that evaporates slowly can pile up past a layer. A metal complex's saddle is raised as its reactants are, and any other by the mean of its two sides. There are no hydrogen bonds between unlike species, so NH3 and H2O are hindered too much. In 5678 of our rev-vdW-DF2 calculations of a fragment or a saddle in a layer of another, made after this rule was chosen, the mean rise was 0.52 eV, and 0.80 eV by this rule, whose mean error was 0.50 eV (77% of the rises' mean size). 40% of those layers were of O, CO, Cl or F, and 75% on pure metals. A full layer can jam, since a step's products need their whole size in it, which can give a false lack of growth. Growth can be very sensitive to those sizes: making one residue 7% smaller cut one cycle's a hundredfold, and giving fragments that differ only in H their own sizes, in place of one, moved some onsets by over 200 K, in several functionals alike. The model also assumes that H crowds only H, that bare metal atoms crowd only each other, that a co-reactant's own O, N, halogen, Si, B, Al or Zn species crowd only each other (but for O beside a halide or oxide precursor), and that all the rest crowd each other. In DFT's layers those groups do crowd each other. The assumption stands in for a real layer's defects and for reactions on top of it, so the groups' amounts can add up to more than a real face holds. One further run has a single group. Where a layer was calculated in two cells, and its lone fragment binds more strongly in the wider one than in the narrower, that gain is left out, as is any smaller repulsion."}, "checks_against_measurements": ["This model missed our pass mark against published processes (70% of each outcome right, and temperatures within 50 K, better than guessing their median and 75% in order). So did an earlier version, whose cases guided its changes. It ran at its own doses, on flat faces, and is fitted to no case, but wasn't built blind to any. Growth counted, self-limited or not, at any temperature that the paper tried, unless one foreign solid stayed favoured. The figures are rev-vdW-DF2's. Its new cases are too few for a pass. Of 6 processes that grew the metal, it grew it in 3, but all of those are just old cases with one more dose. In 6 that grew an oxide or a nitride, it grew no metal, but nothing else either. For 7 precursors, its temperatures of decomposition were a mean 219 K from the published ones (42% of the absolute temperature; +162 K with its sign), or 120 K (23%; +40 K) if their carbon can become graphite, against 85 K for guessing their median. Many of the published ones are only upper bounds, and one is disputed. On the old cases, which are no test of the changes, it grew the metal in 19 of the 24 that did (RPBE in 4, and rev-vdW-DF2 in 2 if every adsorbate crowds every other), and wrongly in 3 of the 11 that didn't. It was off by 78 K (16%; +58 K) in 18 lowest reported temperatures of growth, against 47 K for guessing, and by 267 K (50%; +255 K) in 8 of decomposition, or 126 K (24%; +37 K) with graphite, against 86 K. Temperatures outside 50 to 650 °C count as those ends, and without graphite 9 of the 15 precursors didn't decompose below 650 °C. Most of the processes that grew the metal burn the ligands of Ru, Rh or Ir, and none confirms the model's growth from a chloride, or of a silicide or an aluminide.", "Against the tabulated enthalpies of 26 whole reactions of 12 precursors (halides, carbonyls and RuO₄), for each molecule of precursor, the mean absolute error was 1.57 eV (47% of the mean size) in rev-vdW-DF2, 1.59 (47%) in r²SCAN+rVV10, 1.94 (57%) in optB88-vdW and 1.76 (52%) in RPBE. Every one was too far uphill in every method, so the methods' spread doesn't show this error. VASP repeated three of them in all but RPBE, and was a further 0.05 to 0.36 eV uphill (2% to 13% of the error). In rev-vdW-DF2, 93 differences between them of over 0.3 eV (5.1 on average) were 15% off, and 95% had the right sign. So rev-vdW-DF2 missed our pass mark (0.5 eV and 15%). For 3 that burn two precursors' ligands, the mean absolute error was 5.53 eV (8.9% of the mean size) in rev-vdW-DF2, 4.46 (7.1%) in r²SCAN+rVV10, 5.67 (9.1%) in optB88-vdW and 4.88 (7.8%) in RPBE. So rev-vdW-DF2 missed our pass mark (the same).", "Against 15 barriers of small molecules on Ru, Rh, Ir and NiAl, derived from measurements (three are those of functionals that match molecular beams, one of them RPBE), the mean absolute error was 0.41 eV (46% of the mean size) in rev-vdW-DF2, 0.50 (55%) in r²SCAN+rVV10, 0.35 (39%) in optB88-vdW and 0.16 (18%) in RPBE. On average rev-vdW-DF2 put the 7 from the gas 0.56 eV (77%) too low, the 5 splittings on the surface 0.29 eV (31%) too low and the 3 recombinations 0.28 eV (22%) too high. In rev-vdW-DF2, 29 differences between them of over 0.2 eV (0.87 on average) were 58% off, and 86% had the right sign. So rev-vdW-DF2 missed our pass mark (0.2 eV and 25%, with differences under 50% off and 85% right in sign). RPBE met it. Trends between faces are barely tested. No measured case had a halogen, a precursor or a large ligand, or was on Mo or a silicide.", "Against 9 binding energies of H, O and small molecules on Ru, Rh and Ir, derived from measurements, the mean absolute error was 0.33 eV (29% of the mean size) in rev-vdW-DF2, 0.49 (43%) in r²SCAN+rVV10, 0.33 (29%) in optB88-vdW and 0.29 (25%) in RPBE. In rev-vdW-DF2, all of them were too strong. RPBE's error is mostly that of NH₃ and two alkanes, which it binds too weakly or not at all. In rev-vdW-DF2, 7 differences between them of over 0.2 eV (0.61 on average) were 25% off, and 100% had the right sign. So rev-vdW-DF2 missed our pass mark (0.2 eV and 25%, with differences under 50% off and 85% right in sign). Trends between faces are barely tested. No measured case had a halogen, a precursor or a large ligand, or was on Mo or a compound."], "this_network": {"fragments": 96, "steps": {"with a saddle": 138, "with no saddle on their lowest proposed path": 2, "with an estimated top": 1, "dropped, since a fragment of theirs falls apart by itself": 1}, "layers": 17}, "how_steps_are_given": "Each functional's list is the reaction energy and the barrier (electronic, in eV), and log10 of the rate constant per second at 200, 300 and 400 °C. All are for the bare face, and count from reactants that lie apart, so crowding changes them. A rate is the constant times each reactant's coverage, and a landing's is for one site at its dose's pressure. The bonds and the prefactor are rev-vdW-DF2's, and the prefactor goes with the electronic barrier at 300 °C. The lists of fastest steps rank only scissions, chosen transfers and desorption, and not additions or most other reverse steps, which may be faster.", "cycle": {"simulation": "rev-vdW-DF2's at 400 °C", "outcome": "no growth of CuAl2, with solid AlN favoured", "route": "A closed route for one unit of film, which doesn't run at any useful rate. It's pieced together from the commonest steps in any of that simulation's cycles, with a preference for taking up a co-reactant and for ordinary by-products.", "net": {"reaction": "1/2 [Cu(iPr-amd)]2(g) + 7/2 [Al(CH3)2Cl]2(g) + 7/2 H2(g) → CuAl2(s) + Al(iPr-amd)(CH3)2(g) + 4 Al(CH3)3(g) + 7 HCl(g)", "electronic energy, and free energy at 200, 300 and 400 °C with each gas at 1 bar, in eV": {"rev-vdW-DF2": [10.31, 6.42, 5.66, 4.91], "r²SCAN+rVV10": [10.93, 7.04, 6.27, 5.53], "optB88-vdW": [11.07, 7.18, 6.42, 5.67], "RPBE": [8.98, 5.09, 4.33, 3.58]}, "agreement": "The functionals agree on the sign at 300 °C, where they differ by up to 2.09 eV, or 37% of its mean size.", "by_other_methods": {"about": "Enthalpy at 298 K, partly from measurement. The gases and the solid's free atoms are in each method, in Gaussians, with rev-vdW-DF2's vibrations. The atoms condense by their elements' measured enthalpies of sublimation (CRC Handbook, 2000), and a compound forms from its elements in rev-vdW-DF2. It has no spin–orbit coupling, whose lowering of a heavy atom would put deposition further downhill. No rate or simulation uses it. Against the tabulated enthalpies of 12 reductions of gaseous halides and oxides by H₂, the mean absolute error was 0.46 eV (20% of the mean size) in ωB97M-V, 0.55 (23%) in ωB97M(2) and 0.35 (15%) in CCSD(T). So ωB97M-V missed our pass mark (0.5 eV and 15%). On the 26 reactions by which the slabs' methods were checked, the mean absolute error was 0.72 eV (21% of the mean size) in ωB97M-V, 0.85 (25%) in ωB97M(2) and 0.32 (9.4%) in CCSD(T). On the 3 that burn ligands, the mean absolute error was 1.68 eV (2.7% of the mean size) in ωB97M-V, 1.68 (2.7%) in ωB97M(2) and 0.32 (2.1%) in CCSD(T) (on the 1 that gave a value). No scored case had Rh or Ir.", "enthalpy_at_25_°C_eV": {"ωB97M-V": 10.78, "ωB97M(2)": 10.95}}}, "doses": [{"dose": "[Cu(iPr-amd)]2", "sum": "13/14 CuAl2(s) + 1/2 [Cu(iPr-amd)]2(g) → 3/14 Cu9Al4(s) + Al(iPr-amd)*", "steps": [{"step": "[Cu(iPr-amd)]2(g) → 2 Cu(iPr-amd)*", "times": "1/2", "rev-vdW-DF2": [-4.23, 0.0, 3.6, 3.6, 3.5], "r²SCAN+rVV10": [-4.42, 0.0, 3.6, 3.6, 3.5], "optB88-vdW": [-4.39, 0.0, 3.6, 3.6, 3.5], "RPBE": [-2.21, 0.0, 3.6, 3.6, 3.5]}, {"step": "Cu(iPr-amd)* → Cu* + iPr-amd*", "rev-vdW-DF2": [-0.09, 0.62, 5.9, 7.0, 7.8], "r²SCAN+rVV10": [-0.16, 0.74, 4.6, 6.0, 6.9], "optB88-vdW": [-0.16, 0.57, 6.4, 7.4, 8.2], "RPBE": [0.02, 4.2, 5.7, 6.7], "bonds_at_the_saddle": "Cu–N 2.91 Å", "log10_prefactor": 12.5}, {"step": "Cu* → Cu(s)", "reaction_energy_eV": {"rev-vdW-DF2": -0.4, "r²SCAN+rVV10": -0.4, "optB88-vdW": -0.36, "RPBE": -0.32}}, {"step": "9/14 CuAl2(s) → 1/14 Cu9Al4(s) + Al*", "times": "0.06173", "reaction_energy_eV": {"rev-vdW-DF2": 0.19, "r²SCAN+rVV10": 0.25, "optB88-vdW": 0.14, "RPBE": 0.15}}, {"step": "Al* + iPr-amd* → Al(iPr-amd)*", "note": "Its lowest proposed path had no saddle. Any further barrier is the height of a pose on that path over the lowest one.", "rev-vdW-DF2": [0.33, 4.9, 6.2, 7.1], "r²SCAN+rVV10": [0.2, 4.3, 5.7, 6.7], "optB88-vdW": [0.37, 0.75, 4.5, 5.9, 6.8], "RPBE": [0.84, 0.92, 2.8, 4.4, 5.6], "log10_prefactor": 12.5}, {"step": "4 Cu(s) + Al* → Cu4Al(s)", "times": "1/4", "reaction_energy_eV": {"rev-vdW-DF2": -0.63, "optB88-vdW": -0.58, "RPBE": -0.64}}, {"step": "9/7 Cu4Al(s) + Al* → 4/7 Cu9Al4(s)", "times": "0.1944", "reaction_energy_eV": {"rev-vdW-DF2": -0.9, "r²SCAN+rVV10": -1.09, "optB88-vdW": -0.78, "RPBE": -0.82}}, {"step": "2 CuAl2(s) → Cu2Al3(s) + Al*", "times": "4/9", "reaction_energy_eV": {"rev-vdW-DF2": 0.22, "r²SCAN+rVV10": 0.17, "optB88-vdW": 0.11, "RPBE": 0.2}}, {"step": "9/19 Cu2Al3(s) → 2/19 Cu9Al4(s) + Al*", "times": "0.9383", "reaction_energy_eV": {"rev-vdW-DF2": 0.17, "r²SCAN+rVV10": 0.29, "optB88-vdW": 0.15, "RPBE": 0.12}}]}, {"dose": "Al(CH3)2Cl", "sum": "3/14 Cu9Al4(s) + Al(iPr-amd)* + 7/2 [Al(CH3)2Cl]2(g) → 27/14 CuAl2(s) + Al(iPr-amd)(CH3)2(g) + 4 Al(CH3)3(g) + 7 Cl*", "steps": [{"step": "[Al(CH3)2Cl]2(g) → 2 Al(CH3)2Cl*", "times": "7/2", "rev-vdW-DF2": [-1.37, 0.0, 4.4, 2.6, 1.0], "r²SCAN+rVV10": [-1.45, 0.0, 4.7, 3.8, 2.2], "optB88-vdW": [-1.44, 0.0, 4.5, 3.0, 1.4], "RPBE": [-0.2, 0.0, -0.7, -2.5, -3.7]}, {"step": "Al(CH3)2Cl* → Al(CH3)2* + Cl*", "times": "7", "rev-vdW-DF2": [0.34, 0.41, 8.1, 8.8, 9.3], "r²SCAN+rVV10": [0.33, 0.51, 7.0, 8.0, 8.6], "optB88-vdW": [0.38, 0.42, 8.0, 8.8, 9.3], "RPBE": [0.33, 0.37, 8.5, 9.2, 9.6], "bonds_at_the_saddle": "Al–Cl 3.04 Å", "log10_prefactor": 12.4}, {"step": "Al(CH3)2* → Al(CH3)* + CH3*", "times": "3", "rev-vdW-DF2": [-0.16, 0.08, 12.0, 12.1, 12.2], "r²SCAN+rVV10": [-0.07, 0.15, 11.3, 11.6, 11.8], "optB88-vdW": [-0.19, 0.06, 12.2, 12.3, 12.4], "RPBE": [-0.34, 0.05, 12.3, 12.4, 12.5], "bonds_at_the_saddle": "Al–C 2.68 Å", "log10_prefactor": 12.8}, {"step": "Al(CH3)* → Al* + CH3*", "times": "3", "rev-vdW-DF2": [-0.18, 0.32, 8.5, 9.1, 9.4], "r²SCAN+rVV10": [-0.04, 0.44, 7.2, 8.0, 8.5], "optB88-vdW": [-0.23, 0.31, 8.6, 9.1, 9.5], "RPBE": [-0.16, 0.45, 7.1, 7.9, 8.5], "bonds_at_the_saddle": "Al–C 2.38 Å", "log10_prefactor": 11.9}, {"step": "Al(iPr-amd)* + CH3* → Al(iPr-amd)(CH3)*", "rev-vdW-DF2": [-0.19, 0.51, 7.8, 8.9, 9.6], "r²SCAN+rVV10": [-0.36, 0.49, 8.0, 9.0, 9.7], "optB88-vdW": [-0.18, 0.53, 7.5, 8.7, 9.4], "RPBE": [0.02, 0.02, 11.9, 12.1, 12.2], "bonds_at_the_saddle": "Al–C 2.67 Å", "log10_prefactor": 13.4}, {"step": "Al(iPr-amd)(CH3)* + CH3* → Al(iPr-amd)(CH3)2*", "rev-vdW-DF2": [0.33, 0.65, 5.2, 6.5, 7.4], "r²SCAN+rVV10": [0.38, 0.75, 4.1, 5.6, 6.6], "optB88-vdW": [0.25, 0.66, 5.0, 6.4, 7.3], "RPBE": [0.47, 0.47, 6.8, 7.8, 8.4], "bonds_at_the_saddle": "Al–C 2.56 Å", "log10_prefactor": 12.2}, {"step": "Al(iPr-amd)(CH3)2* → Al(iPr-amd)(CH3)2(g)", "rev-vdW-DF2": [0.99, 0.99, 11.5, 13.1, 13.1], "r²SCAN+rVV10": [1.13, 1.13, 10.0, 12.1, 13.1], "optB88-vdW": [1.17, 1.17, 9.6, 11.7, 13.1], "RPBE": [-1.3, 0.0, 13.0, 13.1, 13.1], "log10_prefactor": 21.8}, {"step": "Al(CH3)2* + CH3* → Al(CH3)3*", "times": "4", "rev-vdW-DF2": [0.06, 0.23, 9.2, 9.7, 10.0], "r²SCAN+rVV10": [0.05, 0.16, 10.0, 10.3, 10.5], "optB88-vdW": [0.02, 0.25, 9.0, 9.4, 9.8], "RPBE": [0.09, 0.38, 7.6, 8.3, 8.8], "bonds_at_the_saddle": "Al–C 2.66 Å", "log10_prefactor": 11.6}, {"step": "Al(CH3)3* → Al(CH3)3(g)", "times": "4", "rev-vdW-DF2": [0.98, 0.98, 7.4, 9.1, 10.2], "r²SCAN+rVV10": [1.14, 1.14, 5.8, 7.7, 9.1], "optB88-vdW": [1.03, 1.03, 6.9, 8.7, 9.9], "RPBE": [0.21, 0.21, 13.0, 13.1, 13.1], "log10_prefactor": 17.7}, {"step": "2/19 Cu9Al4(s) + Al* → 9/19 Cu2Al3(s)", "times": "2.036", "reaction_energy_eV": {"rev-vdW-DF2": -0.17, "r²SCAN+rVV10": -0.29, "optB88-vdW": -0.15, "RPBE": -0.12}}, {"step": "Cu2Al3(s) + Al* → 2 CuAl2(s)", "times": "0.9643", "reaction_energy_eV": {"rev-vdW-DF2": -0.22, "r²SCAN+rVV10": -0.17, "optB88-vdW": -0.11, "RPBE": -0.2}}]}, {"dose": "H2", "sum": "7/2 H2(g) + 7 Cl* → 7 HCl(g)", "steps": [{"step": "H2(g) → H2*", "times": "7/2", "rev-vdW-DF2": [-0.05, 0.0, 5.8, 5.7, 5.7], "r²SCAN+rVV10": [-0.05, 0.0, 5.8, 5.7, 5.7], "optB88-vdW": [-0.06, 0.0, 5.8, 5.7, 5.7], "RPBE": [0.01, 0.01, 5.8, 5.7, 5.7]}, {"step": "H2* → 2 H*", "times": "7/2", "rev-vdW-DF2": [-0.13, 0.63, 3.9, 4.9, 5.5], "r²SCAN+rVV10": [-0.1, 0.56, 4.7, 5.5, 6.0], "optB88-vdW": [-0.22, 0.68, 3.5, 4.5, 5.2], "RPBE": [-0.07, 0.73, 2.8, 4.0, 4.7], "bonds_at_the_saddle": "H–H 1.10 Å", "log10_prefactor": 10.4}, {"step": "Cl* + H* → HCl*", "times": "7", "rev-vdW-DF2": [1.48, 1.54, -3.3, -0.4, 1.6], "r²SCAN+rVV10": [1.49, 1.53, -3.1, -0.3, 1.6], "optB88-vdW": [1.62, 1.69, -4.8, -1.7, 0.5], "RPBE": [1.35, 1.51, -2.9, -0.1, 1.8], "bonds_at_the_saddle": "Cl–H 1.43 Å", "log10_prefactor": 13.1}, {"step": "HCl* → HCl(g)", "times": "7", "rev-vdW-DF2": [0.23, 0.23, 11.9, 12.2, 12.4], "r²SCAN+rVV10": [0.23, 0.23, 12.0, 12.3, 12.5], "optB88-vdW": [0.26, 0.26, 11.7, 12.0, 12.3], "RPBE": [0.06, 0.06, 13.0, 13.1, 13.1], "log10_prefactor": 14.3}]}]}, "competing_reactions": {"fastest_steps_of_each_reactant_and_ligand": {"Cu(iPr-amd)*": [{"step": "Cu(iPr-amd)* → Cu* + iPr-amd*", "values": "as above"}, {"step": "Cu(iPr-amd)* + H* → Cu* + HiPr-amd*", "note": "Its top is the highest of several saddles.", "rev-vdW-DF2": [0.07, 1.39, -1.6, 1.0, 2.8], "r²SCAN+rVV10": [-0.15, 1.38, -1.5, 1.0, 2.8], "optB88-vdW": [0.08, 1.51, -2.9, -0.1, 1.8], "RPBE": [0.6, 1.48, -2.5, 0.2, 2.1], "bonds_at_the_saddle": "Cu–N 2.03 Å, N–H 1.39 Å", "log10_prefactor": 13.2}, {"step": "Cu(iPr-amd)* → Cu(CH3CH(CH2)NC(CH3)NCH(CH3)CH3)* + H*", "rev-vdW-DF2": [0.21, 1.45, -1.5, 0.9, 2.6], "r²SCAN+rVV10": [0.29, 1.47, -1.6, 0.8, 2.5], "optB88-vdW": [0.12, 1.51, -2.1, 0.4, 2.2], "RPBE": [0.29, 1.59, -3.0, -0.3, 1.5], "bonds_at_the_saddle": "C–H 1.51 Å", "log10_prefactor": 13.7}, {"step": "Cu(iPr-amd)* → Cu(iPr-amd)(g)", "rev-vdW-DF2": [4.31, 4.31, -25.3, -17.5, -12.0], "r²SCAN+rVV10": [4.68, 4.68, -29.1, -20.6, -14.7], "optB88-vdW": [4.43, 4.43, -26.5, -18.5, -12.9], "RPBE": [2.87, 2.87, -9.9, -4.8, -1.2], "log10_prefactor": 20.5}], "Al(CH3)2Cl*": [{"step": "Al(CH3)2Cl* → Al(CH3)Cl* + CH3*", "rev-vdW-DF2": [-0.08, 0.34, 8.2, 8.8, 9.3], "r²SCAN+rVV10": [0.03, 0.31, 8.6, 9.2, 9.6], "optB88-vdW": [-0.15, 0.4, 7.6, 8.4, 8.9], "RPBE": [-0.21, 0.44, 7.2, 8.0, 8.6], "bonds_at_the_saddle": "Al–C 2.71 Å", "log10_prefactor": 11.9}, {"step": "Al(CH3)2Cl* → Al(CH3)2* + Cl*", "values": "as above"}, {"step": "Al(CH3)2Cl* → Al(CH3)2Cl(g)", "rev-vdW-DF2": [1.33, 1.33, 3.7, 6.0, 7.6], "r²SCAN+rVV10": [1.44, 1.44, 2.5, 5.0, 6.7], "optB88-vdW": [1.39, 1.39, 3.1, 5.5, 7.1], "RPBE": [0.57, 0.57, 11.8, 12.7, 13.1], "log10_prefactor": 17.7}], "H2*": [{"step": "H2* → H2(g)", "rev-vdW-DF2": [0.05, 0.05, 11.3, 11.2, 11.2], "r²SCAN+rVV10": [0.05, 0.05, 11.3, 11.3, 11.2], "optB88-vdW": [0.06, 0.06, 11.2, 11.1, 11.1], "RPBE": [-0.01, 0.0, 12.0, 11.8, 11.6], "log10_prefactor": 11.7}, {"step": "H2* → 2 H*", "values": "as above"}], "iPr-amd*": [{"step": "iPr-amd* → CH3CH(CH3)NCCH3* + CH3CH(CH3)N*", "rev-vdW-DF2": [-1.0, 0.38, 9.0, 9.6, 10.0], "r²SCAN+rVV10": [-1.16, 0.38, 9.0, 9.6, 9.9], "optB88-vdW": [-1.08, 0.3, 9.9, 10.3, 10.6], "RPBE": [-0.88, 0.7, 5.6, 6.7, 7.5], "bonds_at_the_saddle": "C–N 1.96 Å", "log10_prefactor": 12.9}, {"step": "iPr-amd* → CH3CH(CH2)NC(CH3)NCH(CH3)CH3* + H*", "rev-vdW-DF2": [0.22, 1.39, -0.7, 1.6, 3.2], "r²SCAN+rVV10": [0.3, 1.4, -0.8, 1.5, 3.1], "optB88-vdW": [0.13, 1.44, -1.3, 1.1, 2.8], "RPBE": [0.27, 1.53, -2.2, 0.3, 2.1], "bonds_at_the_saddle": "C–H 1.56 Å", "log10_prefactor": 13.8}], "CH3*": [{"step": "CH3* → CH2* + H*", "rev-vdW-DF2": [-0.02, 1.47, -2.2, 0.3, 2.0], "r²SCAN+rVV10": [-0.15, 1.42, -1.6, 0.7, 2.4], "optB88-vdW": [-0.06, 1.52, -2.7, -0.1, 1.7], "RPBE": [0.11, 1.64, -4.0, -1.2, 0.8], "bonds_at_the_saddle": "C–H 1.74 Å", "log10_prefactor": 13.2}, {"step": "CH3* → CH3(g)", "rev-vdW-DF2": [2.27, 2.27, -7.6, -3.6, -0.8], "r²SCAN+rVV10": [2.11, 2.11, -5.8, -2.1, 0.4], "optB88-vdW": [2.3, 2.3, -7.8, -3.8, -1.0], "RPBE": [1.95, 1.95, -4.1, -0.8, 1.6], "log10_prefactor": 16.4}]}, "the_precursor_alone": {"about": "One dose and purge of the precursor on the clean face at 400 °C, in rev-vdW-DF2's simulation.", "gases_given_off_less_taken_up_per_nm2": {"H2(g)": 13, "CH3CCH(g)": 7.6, "C2H2(g)": 2.9, "[Cu(iPr-amd)]2(g)": -2.6, "CH3CH(CH3)NCHCH3(g)": 2.3, "C2H4(g)": 0.0063}, "left_on_each_nm2": {"N*": 8.1, "CH*": 1.0, "Al*": 0.94, "C*": 0.33, "Cu*": 0.14, "CH2C(CH2)N*": 0.088}, "one_of_its_routes": "2 CuAl2(s) + [Cu(iPr-amd)]2(g) → 4 CuAl(s) + 2 CH3CH(CH3)NCHCH3(g) + 2 CH3CCH(g) + 2 H2(g) + 2 N*", "steps": [{"step": "[Cu(iPr-amd)]2(g) → 2 Cu(iPr-amd)*", "values": "as above"}, {"step": "Cu(iPr-amd)* → Cu* + iPr-amd*", "times": "2", "values": "as above"}, {"step": "iPr-amd* → CH3CH(CH3)NCCH3* + CH3CH(CH3)N*", "times": "2", "values": "as above"}, {"step": "CH3CH(CH3)N* → CH3C(CH3)N* + H*", "times": "2", "rev-vdW-DF2": [0.84, 1.02, 3.5, 5.2, 6.4], "r²SCAN+rVV10": [0.99, 1.01, 3.6, 5.3, 6.4], "optB88-vdW": [0.78, 1.02, 3.5, 5.1, 6.3], "RPBE": [0.93, 1.08, 2.9, 4.6, 5.9], "bonds_at_the_saddle": "C–H 1.85 Å", "log10_prefactor": 14.1}, {"step": "CH3C(CH3)N* → CH3C(CH2)N* + H*", "times": "2", "rev-vdW-DF2": [0.19, 0.97, 4.6, 6.2, 7.3], "r²SCAN+rVV10": [0.13, 1.07, 3.5, 5.3, 6.5], "optB88-vdW": [0.16, 0.98, 4.5, 6.1, 7.2], "RPBE": [0.19, 0.93, 5.1, 6.5, 7.6], "bonds_at_the_saddle": "C–H 1.51 Å", "log10_prefactor": 14.7}, {"step": "CH3C(CH2)N* → CH2C(CH2)N* + H*", "times": "2", "rev-vdW-DF2": [-0.14, 1.12, 2.2, 4.0, 5.3], "r²SCAN+rVV10": [-0.02, 1.37, -0.4, 1.8, 3.4], "optB88-vdW": [-0.3, 1.01, 3.4, 4.9, 6.1], "RPBE": [-0.09, 1.13, 2.1, 3.9, 5.2], "bonds_at_the_saddle": "C–H 1.76 Å", "log10_prefactor": 13.8}, {"step": "CH2C(CH2)N* → CH2C(CH)N* + H*", "times": "2", "rev-vdW-DF2": [1.1, 1.97, -6.0, -2.6, -0.3], "r²SCAN+rVV10": [1.25, 2.06, -6.9, -3.4, -0.9], "optB88-vdW": [1.02, 1.98, -6.1, -2.7, -0.4], "RPBE": [1.09, 2.09, -7.2, -3.6, -1.1], "bonds_at_the_saddle": "C–H 1.77 Å", "log10_prefactor": 14.7}, {"step": "CH3CH(CH3)NCCH3* + H* → CH3CH(CH3)NCHCH3*", "times": "2", "rev-vdW-DF2": [0.34, 9.2, 9.9, 10.4], "r²SCAN+rVV10": [-0.97, 0.19, 10.8, 11.2, 11.5], "optB88-vdW": [-0.7, 0.39, 8.7, 9.5, 10.0], "RPBE": [-0.62, 0.35, 9.1, 9.8, 10.3], "bonds_at_the_saddle": "C–H 1.74 Å", "log10_prefactor": 12.9}, {"step": "CH3CH(CH3)NCHCH3* → CH3CH(CH3)NCHCH3(g)", "times": "2", "rev-vdW-DF2": [2.15, 2.15, -3.4, 0.5, 3.2], "r²SCAN+rVV10": [2.39, 2.39, -5.9, -1.6, 1.4], "optB88-vdW": [2.25, 2.25, -4.5, -0.4, 2.4], "RPBE": [0.86, 0.86, 10.4, 11.9, 12.9], "log10_prefactor": 19.4}, {"step": "CH2C(CH)N* → CH2CCH* + N*", "times": "2", "rev-vdW-DF2": [-0.63, 1.37, -0.3, 2.2, 3.9], "r²SCAN+rVV10": [-0.68, 1.49, -1.6, 1.1, 3.0], "optB88-vdW": [-0.69, 1.35, -0.1, 2.3, 4.0], "RPBE": [-0.62, 1.37, -0.3, 2.2, 3.9], "bonds_at_the_saddle": "C–N 2.07 Å", "log10_prefactor": 14.2}, {"step": "CH2CCH* + H* → CH3CCH*", "times": "2", "rev-vdW-DF2": [-0.21, 0.93, 3.4, 5.1, 6.3], "r²SCAN+rVV10": [-0.37, 0.97, 2.9, 4.7, 5.9], "optB88-vdW": [-0.11, 1.0, 2.6, 4.5, 5.8], "RPBE": [-0.32, 0.93, 3.4, 5.1, 6.3], "bonds_at_the_saddle": "C–H 1.70 Å", "log10_prefactor": 13.2}, {"step": "CH3CCH* → CH3CCH(g)", "times": "2", "rev-vdW-DF2": [2.21, 2.21, -5.9, -1.9, 0.8], "r²SCAN+rVV10": [2.45, 2.45, -8.5, -4.1, -1.0], "optB88-vdW": [2.25, 2.25, -6.3, -2.3, 0.6], "RPBE": [1.58, 1.58, 0.8, 3.6, 5.5], "log10_prefactor": 17.5}, {"step": "2 H* → H2*", "times": "2", "rev-vdW-DF2": [0.13, 0.76, 5.3, 6.6, 7.6], "r²SCAN+rVV10": [0.1, 0.66, 6.5, 7.6, 8.4], "optB88-vdW": [0.22, 0.9, 3.9, 5.5, 6.6], "RPBE": [0.07, 0.81, 4.8, 6.2, 7.2], "bonds_at_the_saddle": "H–H 1.10 Å", "log10_prefactor": 13.3}, {"step": "H2* → H2(g)", "times": "2", "values": "as above"}, {"step": "Cu* → Cu(s)", "times": "2", "values": "as above"}, {"step": "CuAl2(s) → CuAl(s) + Al*", "times": "2", "reaction_energy_eV": {"rev-vdW-DF2": 0.12, "r²SCAN+rVV10": 0.16, "optB88-vdW": 0.06, "RPBE": 0.08}}, {"step": "Cu(s) + Al* → CuAl(s)", "times": "2", "reaction_energy_eV": {"rev-vdW-DF2": -0.51, "r²SCAN+rVV10": -0.64, "optB88-vdW": -0.46, "RPBE": -0.46}}]}, "by_thermodynamics": {"about": "Each reactant's most favourable overall reaction by itself or with the film, whatever its rate, among the calculated solids and this network's gases, by rev-vdW-DF2's free energy at 300 °C.", "[Cu(iPr-amd)]2": {"reaction": "82/3 CuAl2(s) + [Cu(iPr-amd)]2(g) → 16/3 Al4C3(s) + 88/3 CuAl(s) + 4 AlN(s) + 17 H2(g)", "electronic energy, and free energy at 200, 300 and 400 °C with each gas at 1 bar, in eV": {"rev-vdW-DF2": [-14.04, -25.14, -26.61, -28.1], "r²SCAN+rVV10": [-17.19, -28.29, -29.75, -31.24], "optB88-vdW": [-18.0, -29.1, -30.56, -32.05], "RPBE": [-6.79, -17.88, -19.35, -20.84]}, "agreement": "The functionals agree on the sign at 300 °C, where they differ by up to 11.21 eV, or 42% of its mean size."}, "Al(CH3)2Cl": {"reaction": "2 CuAl2(s) + Al(CH3)2Cl(g) → 2/3 Al4C3(s) + 1/3 AlCl3(s) + 2 CuAl(s) + 3 H2(g)", "electronic energy, and free energy at 200, 300 and 400 °C with each gas at 1 bar, in eV": {"rev-vdW-DF2": [-0.31, -1.3, -1.39, -1.5], "r²SCAN+rVV10": [-0.48, -1.47, -1.56, -1.67], "optB88-vdW": [-0.62, -1.61, -1.71, -1.81], "RPBE": [1.03, 0.04, -0.05, -0.16]}, "agreement": "The functionals agree on the sign at 300 °C, where they differ by up to 1.66 eV, or 141% of its mean size."}, "H2": "none"}, "decomposition_in_the_gas": {"method": "Single points in Gaussian bases in our DFT code, on PBE0-D3(BJ) structures, for the single steps that a search with the learned potential OrbMol-v2 found likeliest. Saddles have transition-state theory's rates, and bonds that break without one a ceiling, from rejoining at every collision. The rates are for 10 Pa of the vapour in 100 Pa of N2, and are forward ones alone, so less is lost where the products rejoin. Surfaces, chains and routes of several steps aren't counted, and can be far faster. Against 5 measured rates of silanes' and aluminium alkyls' eliminations at high pressure, the rates were off by a mean factor of 18.1 in ωB97M-V, 19.8 in PBE0-D3(BJ) and 86.0 in r²SCAN-D4. As free-energy barriers, in ωB97M-V, 8 differences between them of over 0.2 eV (0.68 on average) were 29% off, and 100% had the right sign. So ωB97M-V missed our pass mark (tenfold, with differences under 50% off and 85% right in sign). No transition metal's rate was checked, nor the slowing at low pressure. These rates aren't in the simulation.", "[Cu(iPr-amd)]2": {"fastest_at_400_°C": "Cu(iPr-amd) → CuH + CH3CH(CH3)NC(CH3)NC(CH3)CH3", "doubts": ["These are the rates of the route through single Cu(iPr-amd) alone, and neither the vapour's rate nor a ceiling on it: at 300 °C it's mostly oligomers, which may decompose far faster by themselves."], "log10 of the calculated channels' forward rate per second at 200, 300 and 400 °C": {"ωB97M-V": [-9.6, -4.2, -0.9], "PBE0-D3(BJ)": [-11.1, -5.0, -1.5], "r²SCAN-D4": [-12.3, -6.6, -3.1], "ωB97M(2)": [-13.4, -6.9, -2.8]}, "notes_on_the_results": {"doubts": ["The splitting of Cu2(iPr-amd)2 isn't counted as decomposition. In ωB97M-V, under 0.1% of the formula units in 10 Pa are single Cu(iPr-amd) at 100 °C, and under 0.1% at 400 °C. The total lacks their reactions with each other, and the oligomers' own channels."]}}, "Al(CH3)2Cl": {"fastest_at_400_°C": "Al(CH3)2Cl → Al(CH3)Cl + CH3", "doubts": ["Some of these results are doubtful; see the notes after them."], "log10 of a ceiling on the calculated channels' forward rate per second at 200, 300 and 400 °C": {"ωB97M-V": [-21.8, -14.8, -9.9], "PBE0-D3(BJ)": [-19.4, -12.7, -8.2], "r²SCAN-D4": [-18.0, -11.5, -7.2], "ωB97M(2)": [-21.3, -14.4, -9.6], "CCSD(T)": [-20.6, -13.8, -9.1]}, "notes_on_the_results": {"doubts": ["The splitting of Al2(CH3)4Cl2 isn't counted as decomposition. In ωB97M-V, 0.942% of the formula units in 10 Pa are single Al(CH3)2Cl at 100 °C, and 100% at 400 °C. The total lacks their reactions with each other, and the oligomers' own channels."]}}, "H2": {"fastest_at_400_°C": "H2 → 2 H", "log10 of a ceiling on the calculated channels' forward rate per second at 200, 300 and 400 °C": {"ωB97M-V": [-39.8, -31.6, -25.8], "PBE0-D3(BJ)": [-38.0, -30.1, -24.5], "r²SCAN-D4": [-39.4, -31.3, -25.6], "ωB97M(2)": [-39.8, -31.6, -25.8], "CCSD(T)": [-40.2, -31.9, -26.1]}}}}, "simulated_growth": {"about": "Simulated every 25 °C. Growth is the metal's atoms a nm² in the last cycle, and counts from 0.15. It's unlimited, as in chemical vapour deposition, if it's over 30 or if a dose of the precursor by itself still deposits over a quarter as much after 200 to 1,900 s of it, on the shared steps, which lack any traps or routes that this cycle's add. That deposit may then still be changing, by tenfold or more. What one reactant deposits otherwise is named at about that share, and etching is a net loss of the metal. Such rates assume an endless supply of gas. Self-limited growth needn't be saturated, since the cycle may clear the residues that stop a reactant by itself. A window is where growth is self-limited, the metal's share of the deposit is within 9 at.% of the film's, the precursor doesn't go on depositing with its residues, and no foreign solid is named. One is named only if it's favoured at the end of every dose (in unlimited growth, of the precursor's), among the elements and the incomplete set of compounds, nearly all binary, that were calculated. The face also has to hold over one atom a nm² of each of its foreign elements, even if only in whole ligands, so a solid may be favoured within a window too. Of several, the one that gains most for each of its atoms is named, though another may be more stable. All four functionals put every checked deposition from a halide, a carbonyl or RuO4 too far uphill, by about half of its enthalpy's mean size, so a lack of growth, or etching, may be false even where they agree.", "doubt": "As the precursor lands, a ligand already lets go of much of its hold on the metal, so its binding includes that, and its first barriers aren't those of the whole molecule. Whether a search finds such a form is partly chance, and can make similar precursors' binding differ by over 2 eV. The precursor's carbon has no sink in the model's main runs, so any that stays shuts the face, and limits the growth by assumption. A lack of deposition by the precursor alone, or a window's upper end, is therefore no sign that it's stable. In the other limit, if its carbon can also become graphite with no barrier, which may be too easy, the precursor alone still stops up to 650 °C in rev-vdW-DF2. Other residues, or fragments that don't reach bare C, can still shut the face, so that is no sign of stability either. Near or below the simulated amounts of N*, DFT's layers rebuild the face or react, so their saturation is unsure, and a real face may go on reacting.", "rev-vdW-DF2": {"outcomes": {"50 to 125 °C": "no growth of CuAl2, with solid AlN favoured", "150 to 250 °C": "no growth of CuAl2, with solid C favoured", "275 to 450 °C": "no growth of CuAl2, with solid AlN favoured", "475 to 525 °C": "the cycles deposit an excess of the co-reactant's metal, with solid AlN favoured", "550 to 650 °C": "the cycles deposit an excess of the co-reactant's metal, off the film's composition, with solid AlN favoured"}, "°C": [100, 150, 200, 250, 300, 350, 400], "Cu in a cycle": [0, 0.01, 0, 0, 0, 0.021, 0], "Al in a cycle": [0, 0, -0.0055, 0, 0, 0.024, 0], "Cu from the precursor alone, with no sink for its carbon": [0, 0, 0, 0, 0.011, 0, 0], "Cu from the precursor alone, if its residues can form solids, and its carbon graphite, with no barrier": [0, 0, 0, 0, 0.011, 0, 0], "still_changing_in_the_last_cycle": "50 and 275 to 375 °C", "earlier_cycles_that_did_grow_where_the_last_doesn't,_if_ten_or_more": {"75 °C": 10, "200 °C": 11, "300 °C": 18, "325 °C": 20, "350 °C": 16, "375 °C": 22, "400 °C": 14}, "C left in broken ligands by its first dose": [13, 13, 12, 12, 12, 9.6, 1.8], "at_400_°C_where_the_cycles_give_no_growth": {"left_on_each_nm2": {"N*": 11, "Al*": 3.3}, "most_limiting_step": "None was confirmed. Making Cu(iPr-amd)(g) → Cu(iPr-amd)* ten times faster both ways raises the growth a few cycles later from 0.0012 to 0.011, the most of 27 tried that pile up no residue, but that gain fades. Over the last 20 of 200 more cycles the mean growth is 0.0017 with that haste, and 0.0011 without. No other step was followed so long."}}, "r²SCAN+rVV10": {"outcomes": {"50 to 175 °C": "no growth of CuAl2, with solid AlN favoured", "200 to 250 °C": "no growth of CuAl2, with solid C favoured", "275 °C": "self-limited growth, off the film's composition, with solid AlN favoured", "300 to 350 °C": "growth, off the film's composition, with solid AlN favoured; the co-reactant by itself, from the clean face, goes on depositing its own metal", "375 to 650 °C": "the cycles deposit an excess of the co-reactant's metal, with solid AlN favoured; the co-reactant by itself, from the clean face, goes on depositing its own metal"}, "°C": [100, 150, 200, 250, 300, 350, 400], "Cu in a cycle": [0, 0, 0, 0.03, 0.63, 0.96, 0.015], "Al in a cycle": [0, -0.0086, 0, 0.032, 0.67, 5.9, 61], "Cu from the precursor alone, with no sink for its carbon": [0, 0, 0, 0, 0, 0.021, 0], "Cu from the precursor alone, if its residues can form solids, and its carbon graphite, with no barrier": [0, 0, 0, 0, 0, 0.022, 0], "atoms from Al(CH3)2Cl alone, in one dose after a long exposure of the clean face": [0, 0.0053, 0, 0.011, 0.35, 4.1, 33], "still_changing_in_the_last_cycle": "150 and 350 to 400 °C", "earlier_cycles_that_did_grow_where_the_last_doesn't,_if_ten_or_more": {"50 °C": 16}, "C left in broken ligands by its first dose": [14, 13, 13, 12, 12, 11, 7.9], "at_250_°C_where_the_cycles_give_no_growth": {"left_on_each_nm2": {"Cl*": 3.9, "CH2C(CH2)N*": 3.6, "Al*": 1.4, "CH2*": 0.36}, "most_limiting_step": "Al* + iPr-amd* → Al(iPr-amd)*, in the dose and purge of [Cu(iPr-amd)]2. Its barrier on the bare face is 0.77 eV. Made ten times faster both ways, it raises the growth a few cycles later from 0.031 to 0.12, the most of 15 tried that pile up no residue. Over the last 20 of 200 more cycles the mean growth is 0.057 with that haste, and 0.032 without."}}, "optB88-vdW": {"outcomes": {"50 to 125 °C": "no growth of CuAl2, with solid AlN favoured", "150 to 250 °C": "no growth of CuAl2, with solid C favoured", "275 to 500 °C": "no growth of CuAl2, with solid AlN favoured", "525 to 600 °C": "the cycles deposit an excess of the co-reactant's metal, with solid AlN favoured", "625 to 650 °C": "the cycles deposit an excess of the co-reactant's metal, off the film's composition, with solid AlN favoured"}, "°C": [100, 150, 200, 250, 300, 350, 400], "Cu in a cycle": [0, 0.012, -0.007, -0.014, 0, 0.0053, 0], "Al in a cycle": [-0.017, -0.0069, -0.015, -0.05, 0, 0, 0], "Cu from the precursor alone, with no sink for its carbon": [0, 0, 0, 0, 0.011, 0, 0], "Cu from the precursor alone, if its residues can form solids, and its carbon graphite, with no barrier": [0, 0, 0, 0, 0.011, 0, 0], "still_changing_in_the_last_cycle": "250 to 275 and 325 to 375 °C", "where_the_film_loses_almost_only_Al,_which_can't_last": "75 to 125 °C", "earlier_cycles_that_did_grow_where_the_last_doesn't,_if_ten_or_more": {"200 °C": 10, "300 °C": 12, "350 °C": 11, "400 °C": 14}, "C left in broken ligands by its first dose": [13, 13, 12, 12, 11, 9.1, 1.8], "at_400_°C_where_the_cycles_give_no_growth": {"left_on_each_nm2": {"N*": 11, "Al*": 1.3, "Cu*": 0.22}, "most_limiting_step": "None was confirmed. Making AlCl* → AlCl(g) ten times faster both ways raises the growth a few cycles later from 0.00069 to 0.016, the most of 27 tried that pile up no residue, but that gain fades. Over the last 20 of 200 more cycles the mean growth is 0.00018 with that haste, and 0.00063 without. No other step was followed so long."}}, "RPBE": {"outcomes": {"50 to 75 °C": "no growth of CuAl2, with solid AlN favoured", "100 to 225 °C": "no growth of CuAl2, with solid C favoured", "250 °C": "no growth of CuAl2, with solid AlN favoured", "275 °C": "no growth of CuAl2, with solid AlN favoured; the co-reactant by itself, from the clean face, goes on depositing its own metal", "300 to 525 °C": "the cycles deposit an excess of the co-reactant's metal, with solid AlN favoured; the co-reactant by itself, from the clean face, goes on depositing its own metal", "550 to 575 °C": "the cycles deposit an excess of the co-reactant's metal, with solid AlN favoured", "600 to 650 °C": "no growth of CuAl2, with solid AlN favoured"}, "°C": [100, 150, 200, 250, 300, 350, 400], "Cu in a cycle": [0, 0, 0.009, 0.047, 0, 0, 0.012], "Al in a cycle": [0, 0, 0.0064, 0.074, 1.7, 16, 120], "Cu from the precursor alone, with no sink for its carbon": [0.0096, 0, 0, 0, 0.013, 0, 0], "Cu from the precursor alone, if its residues can form solids, and its carbon graphite, with no barrier": [0.0096, 0, 0, 0, 0.013, 0, 0], "atoms from Al(CH3)2Cl alone, in one dose after a long exposure of the clean face": [0, 0, 0, 0.066, 1.4, 16, 190], "still_changing_in_the_last_cycle": "250 to 300 and 425 °C", "earlier_cycles_that_did_grow_where_the_last_doesn't,_if_ten_or_more": {"275 °C": 29}, "C left in broken ligands by its first dose": [12, 11, 10, 10, 9.8, 7.8, 1.6], "at_275_°C_where_the_cycles_give_no_growth": {"left_on_each_nm2": {"Al*": 10, "N*": 9.8, "CH*": 0.45, "CH2C(CH2)N*": 0.059}, "most_limiting_step": "The face is still slowly filling with N, of which the doses remove less than they bring."}}, "rev-vdW-DF2, if every adsorbate crowds every other": {"50 to 175 °C": "no growth of CuAl2, with solid AlN favoured", "200 to 250 °C": "no growth of CuAl2, with solid C favoured", "275 to 650 °C": "no growth of CuAl2, with solid AlN favoured"}, "rev-vdW-DF2, if a metal atom can join or leave the film with one halogen, as at a kink": {"50 to 125 °C": "no growth of CuAl2, with solid AlN favoured", "150 to 250 °C": "no growth of CuAl2, with solid C favoured", "275 to 450 °C": "no growth of CuAl2, with solid AlN favoured", "475 to 525 °C": "the cycles deposit an excess of the co-reactant's metal, with solid AlN favoured", "550 to 650 °C": "the cycles deposit an excess of the co-reactant's metal, off the film's composition, with solid AlN favoured"}}, "one_simulated_cycle": {"about": "Cycle 100 of rev-vdW-DF2's simulation at 400 °C, on each nm². Only the largest amounts are given.", "doses": [{"dose": "[Cu(iPr-amd)]2", "gases_given_off_less_taken_up": {}, "left_after_its_purge": {"N*": 11, "Al*": 3.3}, "change_in_solids": {}}, {"dose": "Al(CH3)2Cl", "gases_given_off_less_taken_up": {"Al(CH3)2Cl(g)": -38000, "Al(CH3)3(g)": 19000, "Al(CH3)Cl2(g)": 19000, "CH3(g)": 42, "AlCl(g)": 21, "[Al(CH3)2Cl]2(g)": -11, "AlCl3(g)": 0.49}, "left_after_its_purge": {"N*": 11, "Al*": 3.3}, "change_in_solids": {}}, {"dose": "H2", "gases_given_off_less_taken_up": {"H2(g)": -0.013, "C2H2(g)": 0.013}, "left_after_its_purge": {"N*": 11, "Al*": 3.3}, "change_in_solids": {}}]}, "simulated_window_up_to_400_°C": {"rev-vdW-DF2": "none", "r²SCAN+rVV10": "none", "optB88-vdW": "none", "RPBE": "none", "agreement": "No functional has one.", "rev-vdW-DF2, if every adsorbate crowds every other": "none", "rev-vdW-DF2, if a metal atom can join or leave the film with one halogen, as at a kink": "none", "self-limited growth, without the window's other conditions": {"rev-vdW-DF2": "none", "r²SCAN+rVV10": "275 °C", "optB88-vdW": "none", "RPBE": "none"}}}